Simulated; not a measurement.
{"formula": "Fe3Sb2O4Br4", "space_group": "Cmce", "property": "refractive index and optical absorption", "method": {"name": "r²SCAN+U+rVV10 by independent particles, moved to HSE06's gap, without excitons, local fields, phonons or spin–orbit coupling", "program": "dft", "known_error": "We have no test on magnets, and in our tests on 54 other crystals with direct gaps over 1.2 eV, it missed the refractive index measured below the gap by 3% on average."}, "notes": ["Those differ slightly, which adds to the error of any difference between the runs, and can by itself fail a check.", "In a magnet one shift for all transitions is crude, and those within an ion's own shell, which colour many such crystals, are missing. Its magnetic order, with its orbitals, has less symmetry than the given structure, and so adds to any difference between polarisations. Domains, or warmth, would average that part out. Local fields would lower the index and the absorption most for light polarised perpendicular to its layers. In our tests on four layered semiconductors, that index less the one within the layers was 0.2 to 0.6 too high, so a large birefringence may be half the real one, and a small one many times too small or of the wrong sign. If p, d or f levels of Sb form a band edge, spin–orbit coupling mixes them, which can brighten a weak or forbidden transition, though not one that parity forbids, and can shrink the spread between polarisations.", "The onsets share the error of HSE06's gap. In our tests on 44 magnetic insulators of 3d metals, HSE06 missed the measured gap, mostly an edge of absorption, by 0.7 eV on average, and was usually too wide.", "Coordinates of k are in the reciprocal axes of the conventional cell.", "The remaining notes are on the crystal's structure and ground state.", "In our tests on oxides, the gap in r²SCAN with a U missed measured ones by 0.5 eV on average, and was about as often too wide as too narrow.", "r²SCAN+U+rVV10 can choose the wrong magnetic order, or give one to a crystal that really has none."], "values": {"refractive_index_at_long_wavelengths": 2.06, "electronic_permittivity": 4.25, "refractive_index_at_589_nm": 2.15, "refractive_index_at_589_nm_by_polarisation": {"along a": 2.25, "along b": 2.07, "along c": 2.12}, "birefringence_at_long_wavelengths": 0.132, "birefringence_at_589_nm": 0.177, "abbe_number": 15, "onset_of_direct_absorption_at_1_per_μm_eV": 3.15, "onset_above_band_gap_eV": 0.38, "onset_of_direct_absorption_at_10_per_μm_eV": 3.92, "direct_absorption_at_589_nm_per_μm": 0, "efficiency_of_an_ideal_solar_cell_0.5_μm_thick_by_direct_absorption_percent": 4.2}, "structure": {"cell": {"a": 6.302, "b": 12.322, "c": 14.526}, "sites": [["Fe", "4a", 0, 0, 0], ["Fe", "8e", 0.25, 0.012, 0.25], ["Sb", "8f", 0, 0.1144, 0.4458], ["O", "8d", 0.3052, 0, 0], ["O", "8f", 0, 0.0417, 0.3262], ["Br", "8f", 0, 0.1255, 0.8395], ["Br", "8f", 0, 0.1669, 0.122]], "relaxed_in": "r²SCAN+U+rVV10 (U = 2.5 eV on Fe)", "starting_structure": "a measured one from the Crystallography Open Database"}, "ground_state": {"method": "r²SCAN+U+rVV10", "program": "dft", "energy_above_hull_meV_per_atom": 0, "magnetic_order": "antiferromagnetic"}, "notes_on_the_results": {"notes": ["Every transition is moved up by 0.43 eV, which makes the least direct gap 2.79 eV, as in HSE06. That is also its band gap, to within 0.02 eV.", "The transition across r²SCAN+U+rVV10's least direct gap, at a point near k = (0.53, 0.1, 0), is forbidden or nearly so: its Kane energy 2|p|²/m is under 0.01 eV. The first transition at that point whose mean Kane energy is 1 eV or more lies 1.68 eV higher.", "Direct absorption that is under 1 per μm, but can still matter in a thick piece, begins at the least direct gap of 2.79 eV.", "Some polarisation reaches 1 per μm at 2.99 eV, and at 3.29 eV all of them do, a spread of 0.30 eV. By axis, it is first reached at 2.99 eV along a, 3.17 eV along b and 3.29 eV along c.", "Up to 10 eV, the mean ε₂, smoothed, has a peak of 4.7 at 5.8 eV.", "Sunlight (AM1.5G) offers 3.3 mA/cm² above the band gap of 2.77 eV, of which a film 500 nm thick on a mirror, with no reflection at its front, absorbs 1.8. With only the radiative loss of a perfect absorber with that gap, a film's efficiency would be 4.2%."]}, "run_times": {"this_property": ["HSE06 single point with band energies (26 atoms, 24 k-points, bands at 5 k-points, spin-polarised): 2.9 min on 32 vCPUs (AMD EPYC).", "PBEsol+U single point, 2 runs (26 atoms, 9 k-points, spin-polarised): 27 to 36 s each on 4 vCPUs (AMD EPYC).", "PBEsol+U search for the lowest filling of the orbitals (26 atoms, 9 k-points, spin-polarised, light settings): 1.7 min on 4 vCPUs (AMD EPYC).", "HSE06 single point with band energies (26 atoms, 24 k-points, bands at 5 k-points, spin-polarised): 12 min on 32 vCPUs (AMD EPYC).", "r²SCAN+U+rVV10 single point with independent-particle optics, 2 runs (26 atoms, 80 k-points, spin-polarised): 4.6 min (1 k-point for the optics, 73 empty bands) and 56 min (136 empty bands) on 16 vCPUs (AMD EPYC).", "Together these used 24 vCPU-hours."]}}